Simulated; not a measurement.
{"formula": "Zn2GaPN4", "space_group": "I-4", "property": "point defect", "of": {"defect": "Ga vacancy"}, "method": {"name": "HSE06 supercell at one k-point, with the atoms held where r²SCAN left them after a search in PBEsol, and corrected for its size", "program": "VASP 6.6.1, with our DFT code for the band gap and the permittivities, and pydefect 0.10.1 for the correction", "known_error": "This sort of defect wasn't checked systematically, but donors' levels deeper than 0.1 eV were 0.3 eV from measured ones on average, and anion vacancies' 0.5 eV; it binds localised holes less deeply than our study in r²SCAN, by up to 2 eV in the widest gaps."}, "notes": ["Charges from +3 to −3 were calculated, in a supercell of 80 atoms whose images lie 9.6 Å apart. There, at one mean-value k-point, away from Γ, VASP relaxed 42 defect structures with PBEsol, and then, with r²SCAN, the best at each charge that the defect held. A relaxation stops, often at its first step in the second functional, once it is predicted to gain under 4 meV more in the first or 8 meV in the second, and that gain is counted. One that runs out of steps may have up to 50 meV left. The size correction (after Kumagai and Oba) uses a static permittivity of 9.9 to 10.0 by axis.", "At a charge of −1 or above, the vacancy's holes can bond the anions around it in many ways. So further starting structures brought those anions together, or moved one towards the empty site. The most promising new structures, if any, were also relaxed in r²SCAN, and count where it finds them clearly lower. A still lower one isn't ruled out.", "The remaining notes are on the crystal's structure and ground state.", "The gap in r²SCAN is typically 20 to 30% too narrow, by our tests."], "caution": "Some of these results are doubtful; see the notes after them.", "values": {"host_band_gap_eV": 3.88, "stable_charges": null, "transition_levels": [{"charges": "+3/0", "above_valence_band_eV": null, "below_conduction_band_eV": null}, {"charges": "0/-1", "above_valence_band_eV": 1.48, "below_conduction_band_eV": 2.4}, {"charges": "-1/-2", "above_valence_band_eV": 1.51, "below_conduction_band_eV": 2.37}, {"charges": "-2/-3", "above_valence_band_eV": 2.11, "below_conduction_band_eV": 1.77}]}, "structure": {"cell": {"a": 4.471, "c": 8.479}, "sites": [["Zn", "2a", 0, 0, 0], ["Zn", "2c", 0, 0.5, 0.25], ["Ga", "2b", 0, 0, 0.5], ["P", "2d", 0, 0.5, 0.75], ["N", "8g", 0.2047, 0.7216, 0.6363]], "relaxed_in": "r²SCAN", "starting_structure": "a calculated one from the Alexandria database"}, "ground_state": {"method": "r²SCAN", "program": "our DFT code", "energy_above_hull_meV_per_atom": 12, "magnetic_order": "none"}, "notes_on_the_results": {"notes": ["VASP then ran HSE06 on eight of the defect's structures and on the perfect cell, with the atoms held. Those are the states that were stable in r²SCAN or might become so, and the hybrid hasn't tested any other charge. The valence-band top is the perfect cell's highest level, moved by r²SCAN's step from its k-point to the true top, and the gap of 3.9 eV is HSE06's by our DFT code.", "The study in r²SCAN has these doubts. The closed shell at a charge of +1 came out unstable beside a stable open one, from whose structure it wasn't started. So a lower form or spin of it may have been missed, and its energy and levels aren't settled. With the Fermi level at the conduction-band bottom, Zn on Ga's site and a distant vacancy of Zn together cost 2.2 eV less, so there this vacancy may turn into such a pair. The hybrid ran only on its structures, so a level beside a charge of +1 isn't settled here either.", "As the Fermi level rises through the gap, the defect's charge seems to go from +3 to 0, then −1, then −2, then −3. (+3/0) isn't settled, and came out 0.82 eV above the valence-band top and 3.06 eV below the conduction-band bottom. It takes more than one electron at once (negative U), and there the charge +2 lies 0.21 eV higher and +1 lies 0.41 eV higher. (0/−1) lies 1.48 eV above the valence-band top and 2.40 eV below the conduction-band bottom. (−1/−2) lies 1.51 eV above the valence-band top and 2.37 eV below the conduction-band bottom. (−2/−3) lies 2.11 eV above the valence-band top and 1.77 eV below the conduction-band bottom.", "Counting from the valence-band top, the study from r²SCAN's energies, in the same gap, has (+3/0) at 0.61 eV; (0/−1) at 1.50 eV; (−1/−2) unsettled at 1.87 eV; (−2/−3) at 2.25 eV. That study's energy at a charge of −2 isn't plain r²SCAN's, whose self-interaction tends to spread a carrier. The trapped hole's energy is taken from its orbital, as calculated in the same structure without that carrier. Not all of that study's levels are settled.", "At a charge of −3, its 4 nearest N (at first 1.93 Å away) move about 0.1 Å outwards. At a charge of −2, with one unpaired electron and 70% of the atoms' spin on one N, its 4 nearest N (at first 1.93 Å away) move about 0.1 Å outwards. At a charge of −1, with two unpaired electrons and 65% of the atoms' spin on three N, its 4 nearest N (at first 1.93 Å away) move about 0.15 Å outwards. At a charge of 0, with three unpaired electrons and 74% of the atoms' spin on four N, its 4 nearest N (at first 1.93 Å away) move about 0.15 Å outwards. At a charge of +3, one N atom nearby moves 2.1 Å, into the empty site, and then has 3 N at 1.50 to 1.60 Å.", "At a charge of −1, HSE06 leaves a force of 1.2 eV/Å, net of any in the perfect cell, on an atom, so that state might gain up to some tenths of an eV by relaxing. With self-interaction taken out, the study in r²SCAN traps a hole 2.25 eV from the valence-band top, at a charge of −2. Methods can differ by half an eV or more on such a carrier, even on one structure.", "Each charge's spin was chosen at a k-point that splits degenerate levels, and in PBEsol unless another came close there, so a higher one may be the true one. At a charge of +3 it has in effect become N on Ga's site beside a vacancy of N. No barrier to that change was calculated, so a plain vacancy may persist, with other levels. Only the nearest neighbours are listed, so longer bonds may be left out.", "The charge −1 is stable by only 0.02 eV, which is within this method's error, so it may not be stable at all. HSE06 often makes so wide a gap too narrow, by a few tenths of an eV or, in the widest, by over 2 eV, so levels may lie further from one edge or both than is given, and one just inside the true gap may be missed.", "The remaining notes are on the crystal's structure and ground state.", "The crystal lies 12 meV per atom above another structure of this formula, one from our own calculations in space group Pc."]}, "run_times": {"this_property": ["Our DFT code, r²SCAN single point (8 atoms, 5×5×5 k-mesh): 6 s on 4 vCPUs (AMD EPYC).", "Our DFT code, HSE06 single point with band energies (8 atoms, 5×5×5 k-mesh, bands at 3 k-points): 32 s on 16 vCPUs (AMD EPYC).", "Our DFT code, r²SCAN single point with band energies (8 atoms, 245 k-points, bands at 4 k-points): 9 s on 4 vCPUs (AMD EPYC).", "Our DFT code, r²SCAN DFPT Γ-point phonons, permittivity and Born charges with their ground state (8 atoms, 5×5×5 k-mesh, further k-points of its own for the field's response): 9 s on 16 vCPUs (AMD EPYC).", "pydefect, finite-size charge corrections, 57 runs: 2 to 4 s each on 4 vCPUs (AMD EPYC), summing to 2.4 min.", "Its runs, timed or not, include those on the perfect crystal, and the semilocal search for the defect's structures."]}}